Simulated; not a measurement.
{"formula": "Cu2ZnSnTe2Se2", "space_group": "C2", "property": "piezoelectric response", "method": {"name": "r²SCAN+rVV10, from the Berry phases and stresses of strained cells, the Born charges and the vibrations at Γ, at 0 K, with the response to a field in r²SCAN", "program": "dft", "known_error": "In our tests of r²SCAN on three crystals like wurtzite, d₃₃ was 2 to 20% from the measured one, and a soft crystal's coefficients, or those whose electrons' and atoms' parts largely cancel, can be much further off."}, "notes": ["The coefficients are the independent ones of one domain, in Voigt's notation, with x along a and y in the plane of a and b. e is for a held strain, and d for a free crystal.", "The values leave out spin–orbit coupling.", "The remaining notes are on the crystal's structure and ground state.", "r²SCAN+rVV10 puts Cu's and Ag's filled d levels too high, so such a compound's gap is typically 0.6 to 1.1 eV too narrow, and can close."], "caution": "Some of these results are doubtful; see the notes after them.", "structure": {"cell": {"a": 13.128, "b": 5.882, "c": 5.869, "beta": 116.36}, "sites": [["Cu", "4c", 0.25, 0, 0.2766], ["Zn", "2a", 0, 0.5186, 0], ["Sn", "2b", 0, 0.9775, 0.5], ["Te", "4c", 0.1383, 0.2591, 0.8968], ["Se", "4c", 0.1333, 0.7389, 0.3715]], "relaxed_in": "r²SCAN+rVV10", "starting_structure": "a calculated one from the Open Quantum Materials Database"}, "values": {"largest_longitudinal_e_C_per_m2": null, "largest_longitudinal_d_pC_per_N": null, "largest_shear_d_pC_per_N": null, "size_of_hydrostatic_d_pC_per_N": null, "largest_longitudinal_g_mV_m_per_N": null, "largest_thickness_coupling_k2_percent": null, "largest_shear_thickness_coupling_k2_percent": null, "largest_clamped_film_e31f_C_per_m2": null, "largest_harvesting_figure_GPa": null, "e_C_per_m2": null, "d_pC_per_N": null}, "ground_state": {"method": "r²SCAN+rVV10", "program": "dft", "energy_above_hull_meV_per_atom": 36, "magnetic_order": "none"}, "notes_on_the_results": {"notes": ["The numbers that follow are only as calculated, and are too unsure to count as results. In r²SCAN+rVV10 the gap is only 0.07 eV, under our limit of 0.1 eV, below which the response to a field may not be converged.", "Piezoelectric stress coefficients, with x along a and y in the plane of a and b: e₁₄ = 0.05, e₁₆ = 0.03, e₂₁ = 0.02, e₂₂ = 0.04, e₂₃ = 0.13, e₂₅ = −0.06, e₃₄ = −0.03 and e₃₆ = −0.02 C/m². Strain coefficients, for a free crystal, as calculated but too unsure to count: d₁₄ = 1.6, d₁₆ = 0.8, d₂₁ = −1.0, d₂₂ = −0.4, d₂₃ = 2.4, d₂₅ = −3.9, d₃₄ = −0.9 and d₃₆ = −0.7 pC/N.", "Elastic constants, with the atoms free and no field: C₁₁ = 93.6, C₁₂ = 50.5, C₁₃ = 38.1, C₂₂ = 80.8, C₂₃ = 50.1, C₃₃ = 92.7, C₄₄ = 34.4, C₅₅ = 22.6, C₆₆ = 35.3, C₁₅ = −9.1, C₂₅ = 0.2, C₃₅ = 9.8 and C₄₆ = 0.3 GPa.", "The longitudinal e is largest in size along (x, y, z) = (−0.49, 0.75, 0.45), at +0.05 C/m². Of that, +0.46 comes from the electrons with the atoms held, and −0.41 from the atoms' shifts.", "A plate's most nearly longitudinal thickness vibration has a coupling k² of under 0.1%, however the plate is cut. A shear thickness vibration's k² is up to 0.1%, with the normal along (x, y, z) = (−0.12, 0.58, 0.80). Its motion is along (x, y, z) = (0.37, 0.74, −0.56), with an e of 0.05 C/m² in size and a stiffness at zero field of 17.4 GPa. The static permittivity along that normal is 17.4.", "In a film that its substrate holds in the plane, the transverse coefficient e₃₁,f, which is the charge on its faces for a stretch in the plane, is up to 0.13 C/m² in size, with the film's normal along (x, y, z) = (−0.17, 0.94, 0.29). With that normal, e₃₁,f is +0.13 C/m² for a stretch along (x, y, z) = (−0.32, −0.33, 0.89), against −0.03 for one across that. Of the +0.13, 0.00 comes from the electrons with the atoms held, and +0.13 from the atoms' shifts, to which the vibration at 187 cm⁻¹ (61% Se and 24% Zn, by kinetic energy) gives +0.07. The harvesting figure e₃₁,f²/ε is up to 0.1 GPa, with the normal along (x, y, z) = (−0.14, 0.95, 0.29), where the film's relative permittivity is 17.9.", "In size, the largest longitudinal d is 0.8 pC/N, along (x, y, z) = (−0.42, 0.53, 0.73). The largest voltage coefficient g of a plate with electrodes on its faces, which is d over the free crystal's permittivity, both along its normal, is 5.2 mV m/N, along (x, y, z) = (−0.38, 0.53, 0.75). The largest shear coefficient of any cut is 5.2 pC/N in size, with the field along b, and the shear in the plane normal to the field. The hydrostatic coefficient, which is the polarisation that an equal pressure on all sides gives, is 1.0 pC/N in size. For a field along the polar axis, in whichever sense gives the larger result, the least of the three principal strain coefficients is −1.9 pC/N.", "The electrons' and the atoms' parts largely cancel, so e and the figures that follow from it are rough."]}, "run_times": {"this_property": ["r²SCAN+rVV10 finite-difference Γ-point phonons with their ground state (8 atoms, 200 k-points): 3.6 min on 16 vCPUs (AMD EPYC).", "r²SCAN DFPT permittivity and Born charges with their ground state (8 atoms, 200 k-points, 9×9×9 k-mesh for the density and further k-points of its own for the field's response): 2.7 min on 16 vCPUs (AMD EPYC).", "r²SCAN+rVV10 single point with Berry-phase polarisation, 9 runs (8 atoms, 8×8×8 k-mesh): 93 s to 2.9 min each on 16 vCPUs (AMD EPYC), summing to 19 min.", "Together these used 6.8 vCPU-hours."]}}